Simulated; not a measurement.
{"formula": "FeSnF4", "space_group": "P2_1/c", "property": "orbital make-up of the electronic states", "method": {"name": "r²SCAN+U (U = 2.5 eV on Fe), with Löwdin's projections of the states", "program": "our DFT code", "known_error": "In our tests on eleven compounds of Cr to Ni, VASP's U, which acts on other orbitals than our DFT code's, gave the d states 1 to 9 points more of the valence edge, in one made the lowest empty state another band's, and moved the d states' centre up by up to 0.4 eV and the anion's p down by up to 0.6 in the five where those were compared, while another choice of orbitals often changes a share by 10 to 60% of itself."}, "notes": ["Our DFT code projects the states on free atoms' orbitals, made orthogonal by Löwdin's method, and our own script averages over energy, so counts and shares are approximate.", "A shell's centre is the mean energy of the middle 80% of its filled states, over all its element's atoms, and its marks are the means around their 10% and 90% points. Its count includes its share of the bonds, so a formally empty shell has one too.", "What a shell has below the lowest energy that is counted, as in the 2s bands of N, O and F, is left out, so its count can be short.", "Energies are from the valence-band top, and states are counted down to −12 eV, or −17 for Sn 5s. A shell may have gaps between its marks, so its centre is a mean and needn't be a level. Weight in a distant band can pull a mark far out, and the centre too.", "The U lowers the filled states of the shell that it acts on and raises the empty ones, so these figures depend on its size.", "The shares of the highest filled and the lowest empty state are means over any states that are degenerate with them. Those within 0.3 eV can differ, since a flatter band nearby can outweigh that state.", "The rest of the states lies in shells that aren't named, such as most elements' outer s, or in no orbital, as between the atoms. Most metals' empty p shells aren't projected on, so their neighbours' counts and shares take in part of that weight.", "These states are calculated without spin–orbit coupling, which would split Sn 5p.", "The remaining notes are on the crystal's structure and ground state.", "In our tests on five chlorides and bromides, the gap in r²SCAN with a U was up to 1.5 eV too narrow. We have tested no fluoride, whose gap may be several eV too narrow.", "r²SCAN+U can choose the wrong magnetic order, or give one to a crystal that really has none."], "caution": "The crystal's structure or ground state is in some doubt; see the notes after the results.", "structure": {"cell": {"a": 5.449, "b": 5.648, "c": 5.479, "beta": 92.49}, "sites": [["Fe", "2a", 0, 0, 0], ["Sn", "2d", 0.5, 0, 0.5], ["F", "4e", 0.1512, 0.1925, 0.7052], ["F", "4e", 0.3171, 0.6431, 0.6147]], "relaxed_in": "r²SCAN+U (U = 2.5 eV on Fe)", "starting_structure": "a calculated one from the Alexandria database"}, "values": {"filled_shells": {"Fe 3d": {"electrons_per_atom": 6.1, "centre_eV": -3.37, "lower_mark_eV": -6.4, "upper_mark_eV": -0.4}, "Sn 5s": {"electrons_per_atom": 1.9, "centre_eV": -4.35, "lower_mark_eV": -8.1, "upper_mark_eV": -1.1}, "Sn 5p": {"electrons_per_atom": 0.7, "centre_eV": -5.86, "lower_mark_eV": -7.0, "upper_mark_eV": -3.5}, "F 2p": {"electrons_per_atom": 5.7, "centre_eV": -5.19, "lower_mark_eV": -6.9, "upper_mark_eV": -3.3}}, "shares_within_0.3_eV_of_the_valence_band_top_percent": {"Fe 3d": 91, "F 2p": 7, "Sn 5s": 1, "Sn 5p": 1, "the rest": 1}, "shares_within_0.3_eV_of_the_conduction_band_bottom_percent": {"Sn 5p": 63, "Fe 3d": 9, "F 2p": 6, "the rest": 21}, "shares_of_the_highest_filled_state_percent": {"Fe 3d": 79, "F 2p": 14, "Sn 5s": 6, "the rest": 1}, "shares_of_the_lowest_empty_state_percent": {"Sn 5p": 64, "Fe 3d": 8, "F 2p": 5, "the rest": 23}}, "ground_state": {"method": "r²SCAN+U", "program": "our DFT code", "energy_above_hull_meV_per_atom": 102, "magnetic_order": "antiferromagnetic"}, "notes_on_the_results": {"notes": ["The remaining notes are on the crystal's structure and ground state.", "Another structure of this formula, one from Alexandria in space group P-1, lies 84 meV per atom below the crystal.", "The electrons with a U may settle in several states, and this is the lowest that a search found in this cell."]}, "run_times": {"this_property": ["Our DFT code, r²SCAN+U single point with density of states (12 atoms, 5×5×5 k-mesh, 10×10×10 k-mesh for the density of states, spin-polarised): 93 s on 16 vCPUs (Intel Xeon)."]}}